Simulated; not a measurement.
{"formula": "Y2MnIr2", "space_group": "Immm", "property": "plasma frequency and Fermi velocity", "method": {"name": "r²SCAN", "program": "The DFT code and BoltzTraP2 26.3.1", "known_error": "In our tests on 28 metals, its plasma frequencies missed the measured ones by 13% in the median and were mostly too high, most of all in the magnets Fe and FeSn, at 1.7 and 2.6 times the measured."}, "notes": ["BoltzTraP2 interpolated the bands from 846 irreducible k-points. The sums over the Fermi surface are at 300 K, without spin–orbit coupling. The plasma frequency is Drude's, unscreened. All electrons are taken to have one mean free path λ, which isn't calculated. Correlations that make electrons heavier are left out.", "These are the figures of the magnetic order that is given, and can change much with that order.", "The remaining notes are on the crystal's structure and ground state.", "r²SCAN can give a metal moments that are too large, or that the real one lacks, and can choose the wrong order."], "caution": "The crystal's structure or ground state is in some doubt; see the notes after the results.", "structure": {"cell": {"a": 4.217, "b": 5.73, "c": 8.397}, "sites": [["Y", "4i", 0, 0, 0.2948], ["Mn", "2b", 0, 0.5, 0.5], ["Ir", "4g", 0, 0.2702, 0]], "relaxed_in": "r²SCAN", "starting_structure": "a calculated one from the Alexandria database"}, "values": {"plasma_frequency_eV": 2.87, "rms_fermi_velocity_1e5_m_per_s": 3.14, "resistivity_times_mean_free_path_1e-16_ohm_m2": 20.8, "lowest_plasma_frequency_eV": 2.59, "highest_plasma_frequency_eV": 3.05, "resistivity_times_mean_free_path_along_best_axis_1e-16_ohm_m2": 18.6, "resistivity_times_mean_free_path_along_worst_axis_1e-16_ohm_m2": 24.2}, "ground_state": {"method": "r²SCAN", "program": "dft", "energy_above_hull_meV_per_atom": 0, "magnetic_order": "antiferromagnetic"}, "notes_on_the_results": {"notes": ["The plasma frequency is 3.05 eV along b, 2.95 along a and 2.59 along c, with a root mean square of 2.87. On their own k-mesh, these sums have 0.65 states per eV and atom at the Fermi level.", "The resistivity times λ is 18.6 × 10⁻¹⁶ Ω m² along a, 20.5 along b and 24.2 along c, with a harmonic mean of 20.8.", "The remaining notes are on the crystal's structure and ground state.", "A non-collinear magnetic order, of which none was calculated, is likely to be lower.", "In its magnetic order, a distortion strains the crystal by up to 0.5% and shifts atoms by up to 0.02 Å, which is averaged out in the structure that is given."]}, "run_times": {"this_property": ["r²SCAN single point with band energies, 6 runs (10 atoms, 432 k-points, spin-polarised): from 27 s (bands at 320 k-points) to 60 s (bands at 294 k-points) on 16 vCPUs, summing to 4.1 min.", "BoltzTraP2, band interpolation and Boltzmann transport, 3 runs (10 atoms, 12 bands): from 2 s (113 irreducible k-points) to 6 s (846 irreducible k-points) on 4 vCPUs (AMD EPYC), summing to 12 s.", "Together these used 66 vCPU-minutes."]}}